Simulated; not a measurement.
{"formula": "Rb2TeO3", "space_group": "C2/m", "property": "refractive index and optical absorption", "method": {"name": "r²SCAN by independent particles, moved to HSE06's gap, without excitons, local fields, phonons or spin–orbit coupling", "program": "dft", "known_error": "In our tests on 54 crystals with direct gaps over 1.2 eV, it missed the refractive index measured below the gap by 3% on average, while Abbe numbers were about a quarter too high, and absorption near the edge was often only half the measured."}, "notes": ["If p, d or f levels of Te form a band edge, spin–orbit coupling mixes them, which can brighten a weak or forbidden transition, though not one that parity forbids, and can shrink the spread between polarisations.", "Coordinates of k are in the reciprocal axes of the conventional cell.", "The remaining notes are on the crystal's structure and ground state.", "A real form can lie above another if it is made at high pressure or temperature. DFT can also misrank two forms, as r²SCAN puts rutile above anatase, and hcp Co above bcc.", "The gap in r²SCAN is typically 20 to 30% too narrow, by our tests."], "caution": "The crystal's structure or ground state is in some doubt; see the notes after the results.", "values": {"refractive_index_at_long_wavelengths": 1.7, "electronic_permittivity": 2.87, "refractive_index_at_589_nm": 1.73, "refractive_index_at_589_nm_by_polarisation": {"nearly perpendicular to the ab plane": 1.67, "along b": 1.76, "at 4° from a": 1.76}, "birefringence_at_long_wavelengths": 0.082, "birefringence_at_589_nm": 0.094, "abbe_number": 29, "onset_of_direct_absorption_at_1_per_μm_eV": 4.93, "onset_above_band_gap_eV": 0.15, "onset_of_direct_absorption_at_10_per_μm_eV": 4.99, "direct_absorption_at_589_nm_per_μm": 0, "efficiency_of_an_ideal_solar_cell_0.5_μm_thick_by_direct_absorption_percent": 0.0}, "structure": {"cell": {"a": 11.636, "b": 6.448, "c": 7.506, "beta": 93.78}, "sites": [["Rb", "2a", 0, 0, 0], ["Rb", "2c", 0, 0, 0.5], ["Rb", "4i", 0.3187, 0, 0.3663], ["Te", "4i", 0.3353, 0, 0.8452], ["O", "4i", 0.1822, 0, 0.7594], ["O", "8j", 0.1095, 0.2775, 0.2812]], "relaxed_in": "r²SCAN", "starting_structure": "a calculated one from the Materials Project"}, "ground_state": {"method": "r²SCAN", "program": "dft", "energy_above_hull_meV_per_atom": 11, "magnetic_order": "none"}, "notes_on_the_results": {"notes": ["Every transition is moved up by 0.83 eV, which makes the least direct gap 4.93 eV, as in HSE06. The band gap in HSE06 is 4.78 eV, and without phonons nothing is absorbed between the two.", "The transition across r²SCAN's least direct gap, at a point near k = (0, 0.58, 0), is weak: its Kane energy 2|p|²/m is 0.44 eV, as a mean over polarisations. The first transition at that point whose mean Kane energy is 1 eV or more lies 1.27 eV higher. But absorption is strong just above that gap, so the transition across the least direct gap doesn't describe the edge.", "Some polarisation reaches 1 per μm at 4.93 eV, and at 5.07 eV all of them do, a spread of 0.14 eV. The first polarisation lies nearly perpendicular to the bc plane and the last at 5° from c, 88° apart.", "Up to 12 eV, the mean ε₂, smoothed, has 5 peaks, of which the lowest in energy and the most prominent are 2.4 at 5.5 eV, 2.1 at 6.7 eV, 3.2 at 8.4 eV and 2.4 at 9.6 eV.", "The onsets share the error of HSE06's gap. In our tests on crystals other than halides to which it gave 4 to 6 eV, HSE06 missed 14 measured band gaps by 0.4 eV on average, nearly always too narrow, and 28 edges of absorption by as much, either way.", "The remaining notes are on the crystal's structure and ground state.", "The crystal lies 11 meV per atom above another structure of this formula, one built by analogy with a form of K₂TeO₃, in space group P-3."]}, "run_times": {"this_property": ["HSE06 single point with band energies (12 atoms, 18 k-points, bands at 8 k-points): 20 s on 16 vCPUs (AMD EPYC).", "r²SCAN single point with independent-particle optics, 2 runs (12 atoms, 60 k-points): 16 s (1 k-point for the optics, 27 empty bands) and 5.7 min (53 empty bands) on 4 vCPUs (AMD EPYC).", "Together these used 29 vCPU-minutes."]}}